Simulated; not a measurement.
{"formula": "Y2S3", "space_group": "P2_1/m", "property": "relaxed structure and ground state", "method": {"name": "PBE0", "program": "dft", "in_general": "The crystal is relaxed with density functional theory in a plane-wave PAW code, using PBE0, a hybrid functional with a quarter of exact exchange, with spin. DFT starts from a learned potential's guess (PET-MAD or PET-OMat) where that lies near the starting structure, and from the starting structure too where the guess goes far. A few collinear magnetic orders are tried wherever a moment survives, and the relaxation keeps the starting symmetry unless such an order lowers it. All this is at 0 K, for perfectly ordered crystals, without zero-point energy, spin–orbit coupling, a Hubbard U or long-range dispersion forces. Here r²SCAN relaxes each crystal first and searches its magnetic orders. PBE0 then relaxes it again on a coarser k-mesh, and its energy is corrected to the usual mesh by the change that r²SCAN shows between the two. In HSE06, where we tested it, that leaves an error of about 2 meV per atom in an insulator, and up to 20 in a metal. Where both functionals give a crystal no moments and a gap of over 0.15 eV, and r²SCAN shows that the coarser mesh displaces its structure, that is corrected in the same way.", "caveats": ["PBE0 is meant for wide gaps. In our tests, those that it put under 5 eV were 0.5 eV too wide on average, though ZnO's and AgCl's were a little too narrow."]}, "structure": {"cell": {"a": 10.18, "b": 4.029, "c": 17.585, "beta": 98.63}, "sites": [["Y", "2e", 0.0129, 0.25, 0.1007], ["Y", "2e", 0.3109, 0.25, 0.4798], ["Y", "2e", 0.3126, 0.25, 0.7797], ["Y", "2e", 0.3757, 0.25, 0.0701], ["Y", "2e", 0.6702, 0.25, 0.7183], ["Y", "2e", 0.9513, 0.25, 0.3853], ["S", "2e", 0.1321, 0.25, 0.9688], ["S", "2e", 0.1822, 0.25, 0.3189], ["S", "2e", 0.2301, 0.25, 0.6273], ["S", "2e", 0.4489, 0.25, 0.9249], ["S", "2e", 0.4921, 0.25, 0.2313], ["S", "2e", 0.5494, 0.25, 0.5754], ["S", "2e", 0.7901, 0.25, 0.8687], ["S", "2e", 0.8617, 0.25, 0.2178], ["S", "2e", 0.8845, 0.25, 0.5326]], "relaxed_in": "PBE0", "starting_structure": "a measured one from the Crystallography Open Database", "before_relaxation": {"space_group": "P2_1/m", "cell": {"a": 10.174, "b": 4.011, "c": 17.523, "beta": 98.6}, "sites": [["Y", "2e", 0.0132, 0.25, 0.102], ["Y", "2e", 0.3111, 0.25, 0.4797], ["Y", "2e", 0.3131, 0.25, 0.7798], ["Y", "2e", 0.375, 0.25, 0.0699], ["Y", "2e", 0.6711, 0.25, 0.719], ["Y", "2e", 0.9507, 0.25, 0.3847], ["S", "2e", 0.1337, 0.25, 0.9683], ["S", "2e", 0.1794, 0.25, 0.3155], ["S", "2e", 0.2326, 0.25, 0.6269], ["S", "2e", 0.4486, 0.25, 0.9243], ["S", "2e", 0.4923, 0.25, 0.232], ["S", "2e", 0.5495, 0.25, 0.5758], ["S", "2e", 0.7891, 0.25, 0.8698], ["S", "2e", 0.8629, 0.25, 0.2183], ["S", "2e", 0.8847, 0.25, 0.5333]]}}, "values": {"volume_Å3_per_atom": 23.77, "density_g_per_cm3": 3.83, "formation_energy_eV_per_atom": -2.342, "band_gap_eV": 3.08, "least_direct_gap_eV": 3.08, "magnetic_order": "none"}, "measured": ["Measured at 293 K: a = 10.174 Å, b = 4.011 Å, c = 17.523 Å and β = 98.60° (European Journal of Solid State and Inorganic Chemistry 29, 1015, 1992; COD 4030479). The relaxed volume is 0.9% larger. In the measured cell, the relaxed fractional coordinates put every atom within 0.07 Å of its measured place."], "notes_on_the_results": {"notes": ["Relaxed Y₂S₃: space group P2_1/m, 30 atoms in the primitive cell, 23.77 Å³ per atom, 3.83 g/cm³", "Neighbours: Y1 and Y3 have 6 S at 2.68 to 2.86 Å [YS₆ octahedron, angles 77 to 109°]. Y2, Y4 and Y6 have 7 S at 2.68 to 2.95 Å. Y5 has 6 S at 2.63 to 2.83 Å [YS₆ octahedron, angles 84 to 99°]. S1, S2 and S3 have 4 Y at 2.65 to 2.93 Å. S4 and S6 have 4 Y at 2.63 to 2.77 Å. S5 and S7 have 5 Y at 2.74 to 2.93 Å. S8 has 4 Y (2 at 2.69, 1 at 2.75 and 1 at 2.95 Å). S9 has 5 Y (1 at 2.78, 2 at 2.82 and 2 at 2.87 Å). The shortest Y–Y distance is 3.79 Å.", "Formation energy: −2.342 eV per atom, from hcp Y (space group P6_3/mmc, ferromagnetic in the lowest state that our search found in PBE0, unlike the real metal) and orthorhombic S₈ (space group Fddd).", "Magnetism: no moments.", "r²SCAN had relaxed the crystal to 23.92 Å³ per atom.", "Band gap (PBE0): 3.08 eV, direct, at Γ. On this structure r²SCAN's gap is 1.87 eV, and direct. PBE0 is meant for wide gaps. In our tests, those that it put under 5 eV were 0.5 eV too wide on average, though ZnO's and AgCl's were a little too narrow."]}, "run_times": {"this_calculation": ["r²SCAN single point, 3 runs (30 atoms): from 10 s to 15 s (both of those: 60 k-points) on 16 vCPUs (AMD EPYC), summing to 39 s.", "r²SCAN single point (30 atoms, 10 k-points): 28 s on 4 vCPUs (Intel Xeon).", "r²SCAN relaxation (30 atoms, 16 k-points, 6 steps): 13 s on 16 vCPUs (AMD EPYC).", "PBE0 relaxation (30 atoms, 10 k-points, 4 steps): 82 s on 32 vCPUs (AMD EPYC).", "r²SCAN single point with band energies, 2 runs (30 atoms, 16 k-points): 16 s (bands at 52 k-points) and 16 s (bands at 5 k-points) on 16 vCPUs.", "PBE0 single point (30 atoms, 18 k-points): 20 s on 32 vCPUs (AMD EPYC).", "Together these used 79 vCPU-minutes."]}}